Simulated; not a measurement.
{"formula": "MnFeCoAl", "space_group": "F-43m", "property": "magnetic ground state among collinear orders", "method": {"name": "r²SCAN", "program": "dft", "known_error": "On metals of V to Ni other than oxides and halides in our tests, it told rightly whether a magnet has a net moment or is an antiferromagnet in 82 of 96, made strong magnets' net moments 14% too large on average, and gave moments to 13 of 22 that have no magnetic order. Its competing phases and elements may have used any of our builds. Put on one zero, their energies agreed within 0.13 meV per atom in nine of ten, but about one magnetic run in fifty ended in another state."}, "notes": ["The moments are spins alone, and a site's is that within a sphere whose radius is about 0.4 of its atom's shortest bond.", "The polarisation is averaged over about 0.1 eV.", "Moments that are too large can reverse the polarisation's sign, as they do in iron.", "r²SCAN puts the magnetic metals Cr, Fe and Co too low in energy beside many of their compounds, so one that has been made can seem unstable, most of all where that element is among its competing phases.", "In our tests r²SCAN made most magnetic metals' net moments too large, a few by over half. A weak moment can be several times too large, and even a large one may not be real."], "caution": "Some of these results are doubtful; see the notes after them.", "structure": {"cell": {"a": 5.758}, "sites": [["Mn", "4a", 0, 0, 0], ["Fe", "4c", 0.25, 0.25, 0.25], ["Co", "4d", 0.75, 0.75, 0.75], ["Al", "4b", 0.5, 0.5, 0.5]], "relaxed_in": "r²SCAN", "starting_structure": "a calculated one from the Materials Project"}, "values": {"magnetic_order": "ferrimagnetic", "kind_of_order_is_decided_in_this_method": true, "net_moment_μB_per_formula_unit": 2.98, "magnetisation_T": 0.73, "site_moments_μB": {"Mn": 3.19, "Fe": -1.58, "Co": 1.43}, "spin_polarisation_at_fermi_level_percent": 90, "list_of_orders": [{"order": "the ground state's order (spins opposed in all of the Fe–Mn pairs at 2.50 Å and all of the Co–Fe pairs at 2.89 Å)", "energy_meV_per_magnetic_atom": -57}, {"order": "spins opposed in 3/4 of the Fe–Mn pairs at 2.50 Å and half of the Co–Fe pairs at 2.89 Å (2.1 μB on Fe)", "energy_meV_per_magnetic_atom": -30}, {"order": "spins opposed in 1/4 of the Fe–Mn pairs at 2.50 Å and half of the Co–Fe pairs at 2.89 Å (1.1 μB on Co)", "energy_meV_per_magnetic_atom": -26}, {"order": "parallel spins (2.6 μB on Fe)", "energy_meV_per_magnetic_atom": 0}]}, "measured": ["Measured on CoFeMnAl (alloy, F-43m): ordered moment 0.77 μB (for Co, 295 K, XMCD sum rules).", "Measured: saturation moment per atom 0.775 μB (5 K, SQUID magnetometry)."], "ground_state": {"method": "r²SCAN", "program": "dft", "energy_above_hull_meV_per_atom": 135}, "notes_on_the_results": {"notes": ["By their coarse meshes of k-points, the list's energies can be several meV off.", "Spins are opposed in all of the Fe–Mn pairs at 2.49 Å and in all of the Co–Fe pairs at 2.88 Å.", "This is the lowest state found from 11 collinear starts. The list's distances and energies, per Mn or Fe or Co atom, are from rougher runs with fewer k-points, on the structure relaxed from parallel spins. With the two compared states relaxed and with the full k-points, this state lies 59 meV per Mn or Fe or Co atom below parallel spins. The list leaves out further states, from −20 up.", "It isn't a half-metal: the minority spin has a gap of 0.26 eV, but the Fermi level lies 0.06 eV above it."]}}